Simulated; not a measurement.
{"material": "amorphous SiO₂/largely crystalline HfO₂ with an oxide layer of 50% Gd and 50% Zr", "family": "dipole layers between amorphous silica and largely crystalline hafnia", "design": {"dopant": "Gd", "codopant": "Zr", "share": 50}, "added_cations_1e14_per_cm2": {"Gd": 3.63, "Zr": 3.63}, "method": "Learned potentials made this structure. NEP89 quenched the two films, and PET-MAD relaxed them, and then, with every mass set to 25 u, melted the middle of the stack at 5000 K, held it at 3200 K for 4.5 ps, cooled it to 1400 K in 9 ps and then to 100 K, and relaxed it. r²SCAN in VASP at 420 eV (PAW, Γ point, dipole correction) then relaxed it for up to 12 steps, towards 0.12 eV/Å. Atoms tagged 0 stayed where the potentials put them, and those tagged 2 moved as one body. A threshold shift is the vacuum step of a blank, which is the same stack with a layer of HfO₂, less this stack's. The learned potential is poor for open 4f shells, so it melted Y in place of Gd, and only the DFT relaxation tells the two apart. There Gd is trivalent, with its 4f electrons held in the core, so their levels are left out of the gap. Our DFT code has no PAW file of Eu, Gd or Yb with 4f in the core, so VASP calculated these cells. The undoped ones are our DFT code's.", "check_against_measurements": "This method missed its check: for six elements, differences between mean shifts were 0.32 V off, where 0.25 was allowed and predicting no change gives 0.44. That supports a large change's direction, and not its size. The other quantities are unchecked. Measured with Gd alone, in other stacks: about −0.35 V from a cap of unknown dose, though +0.11 V without the gate's silicon overlayer (Caraveo-Frescas et al., Applied Physics Letters, 2012). No measured shift was compared for Zr.", "limits": "There is no silicon channel, gate metal or fixed charge, and the layer was put at the interface by hand. The potentials have no explicit long-range electrostatics. PET-MAD's energies favour large dipoles more than r²SCAN's do, so it probably exaggerates differences between layers. The slab's free faces can set its gap. The melt's height is fixed by an assumed volume for each oxide, which the added thickness mostly repeats.", "note": "This is one small glass. Its step scatters from glass to glass by 0.6 to 1.2 V, depending on the layer, so only the mean of many is a prediction. A state's shares are of its weight inside VASP's PAW spheres, and another division would give other shares.", "zero_of_the_shifts": "The blank only adds HfO₂ to HfO₂, which should shift nothing, yet its vacuum step lies 0.26 ± 0.05 V from that of the stack with no layer, for an unknown cause. So the zero of these shifts is unsure by about that much, and those from the blank were mostly more negative than the measured ones. This layer's mean shift is negative from the blank and positive from the stack with no layer, so the calculation doesn't show which way it moves a threshold.", "threshold_shift_of_all_cells_V": {"mean": -0.202, "standard_error": 0.063, "cells": 128, "mean_from_the_stack_with_no_layer": 0.063}, "r2SCAN": {"vacuum_step_hafnia_less_silica_eV": -1.298, "slab_gap_eV": 4.366, "highest_filled_state_shares": {"O": 0.91, "Si": 0.0, "Hf": 0.04, "Zr": 0.02, "Gd": 0.03}, "lowest_empty_state_shares": {"O": 0.15, "Si": 0.0, "Hf": 0.85, "Zr": 0.0, "Gd": 0.0}, "threshold_shift_V": -0.329, "largest_force_left_eV_per_angstrom": 0.134, "dopants": {"Gd": {"effective_coordination_number": 4.98, "oxygen_bond_angstrom": 2.273, "share_of_its_oxygens_on_Si": 0.56, "share_of_its_oxygens_on_Hf": 0.33}, "Zr": {"effective_coordination_number": 4.92, "oxygen_bond_angstrom": 2.073, "share_of_its_oxygens_on_Si": 0.53, "share_of_its_oxygens_on_Hf": 0.29}}, "Si_O_Si_bridges": 40, "oxygens_on_one_Si": 16, "O_O_bonds": 0}, "structure_from_the_learned_potentials": {"cell_angstrom": [10.5, 10.5, 29.0], "elements": "O O O Si O Si Si Si O O O O O O Si O Si Si O O O O O O Si O Si O O Si Si Si O Si O O O Si Si O O O O O O O O Si O O O Si O Si O O O O O O Si O Si O Si O Si O Si O Si O O O O O O O Hf O O O O O O Hf Hf Hf O Hf O Hf O O Hf O O O O O O O O O O Hf O O Hf O O O O Hf O Hf Hf O O O O Hf O Hf O O Hf O O O Hf Hf O O Hf Hf Hf Hf O Hf Hf O O Hf Zr O O Zr O Gd O O Zr O O Gd Gd Gd Zr O O O O O O O", "tags": "1010001111111110011110001100010101011111001110111010111000000010011100001121121121221222111112221212112112221122111122222121122111112122222122211111111111111111111111", "positions_angstrom": [[5.117, 9.011, 12.088], [4.009, 0.845, 5.613], [8.582, 1.814, 12.893], [4.506, 9.771, 5.728], [3.148, 3.468, 6.081], [2.521, 4.906, 6.677], [6.145, 3.939, 10.386], [8.739, 2.996, 9.04], [3.588, 6.173, 18.288], [0.716, 6.63, 11.379], [7.865, 5.278, 14.138], [9.439, 4.11, 12.632], [3.411, 6.623, 10.22], [9.584, 8.34, 10.234], [6.821, 2.039, 16.828], [4.399, 2.02, 7.973], [7.486, 9.611, 5.92], [3.977, 1.984, 9.587], [9.579, 8.217, 12.946], [0.583, 2.109, 12.561], [4.16, 0.58, 10.56], [7.993, 0.663, 5.778], [10.472, 0.589, 6.163], [8.596, 8.468, 5.505], [1.385, 2.433, 16.509], [8.539, 6.32, 11.622], [9.773, 7.464, 6.061], [3.448, 8.718, 5.017], [9.188, 4.302, 8.191], [7.3, 0.838, 13.127], [3.411, 1.947, 6.676], [9.763, 7.381, 11.551], [0.634, 7.739, 5.172], [9.708, 2.611, 11.99], [2.069, 1.305, 7.334], [6.216, 5.67, 18.214], [2.471, 8.342, 12.044], [5.461, 10.161, 11.059], [2.092, 7.411, 10.814], [7.214, 3.2, 9.448], [2.666, 6.396, 5.969], [0.243, 10.16, 8.558], [6.689, 0.546, 11.68], [4.946, 2.892, 10.567], [5.167, 9.644, 14.896], [9.349, 5.873, 5.988], [6.067, 9.769, 9.634], [9.053, 8.905, 14.312], [1.556, 8.13, 9.457], [8.902, 1.745, 8.057], [2.497, 2.362, 9.991], [9.834, 4.478, 6.702], [5.537, 5.181, 9.602], [8.082, 5.086, 12.558], [9.561, 2.68, 10.4], [1.863, 9.152, 6.857], [10.144, 7.732, 7.638], [6.03, 9.548, 5.147], [9.42, 3.087, 5.897], [0.948, 4.583, 6.851], [9.185, 1.55, 6.456], [3.348, 5.159, 8.034], [4.429, 6.177, 9.02], [7.209, 9.273, 7.482], [2.166, 7.961, 5.743], [5.416, 1.142, 16.606], [0.088, 8.584, 8.962], [6.851, 4.345, 11.796], [1.078, 0.036, 7.218], [4.611, 9.432, 7.326], [5.838, 8.989, 8.28], [5.655, 7.423, 8.669], [9.071, 2.663, 18.51], [3.208, 4.399, 20.043], [1.708, 4.328, 23.931], [3.695, 2.529, 18.508], [8.531, 4.492, 20.047], [4.147, 0.818, 23.981], [9.652, 0.736, 18.344], [5.956, 4.274, 20.326], [1.744, 2.581, 21.974], [6.32, 2.574, 18.333], [1.707, 0.828, 23.927], [6.96, 7.822, 23.931], [0.584, 0.872, 19.932], [5.585, 4.322, 22.457], [0.337, 4.324, 22.455], [8.253, 6.071, 23.555], [1.24, 3.168, 17.986], [7.519, 2.719, 19.966], [5.856, 7.705, 16.745], [2.142, 6.121, 19.857], [8.697, 9.404, 18.302], [4.15, 4.32, 23.981], [5.585, 0.82, 22.458], [9.398, 0.823, 23.983], [8.155, 8.058, 15.412], [1.746, 9.572, 21.973], [8.352, 0.796, 20.006], [9.401, 4.322, 23.981], [8.414, 7.831, 20.263], [0.623, 7.968, 20.356], [9.716, 2.575, 22.165], [7.887, 0.803, 16.848], [3.482, 9.63, 18.19], [8.251, 9.57, 23.556], [9.721, 9.576, 22.167], [4.468, 2.57, 22.168], [7.293, 9.565, 19.891], [0.676, 4.276, 20.274], [6.995, 6.073, 21.972], [9.719, 6.073, 22.162], [3.134, 7.917, 20.029], [4.642, 4.375, 18.433], [5.844, 7.778, 20.144], [9.959, 4.537, 18.468], [8.25, 2.572, 23.558], [4.47, 9.569, 22.165], [6.996, 9.567, 21.974], [6.96, 4.324, 23.928], [1.709, 7.821, 23.925], [4.651, 0.801, 18.719], [1.746, 6.069, 21.969], [9.871, 7.83, 18.809], [0.72, 6.233, 18.428], [4.47, 6.07, 22.165], [0.334, 0.826, 22.458], [5.837, 0.758, 20.342], [3.116, 0.786, 20.149], [7.321, 3.286, 15.982], [2.024, 9.62, 19.801], [2.11, 2.668, 19.852], [9.401, 7.821, 23.978], [3.174, 0.193, 13.543], [0.337, 7.822, 22.453], [5.588, 7.82, 22.458], [3.001, 6.07, 23.553], [3.0, 2.572, 23.556], [4.15, 7.82, 23.982], [7.264, 6.068, 19.877], [3.001, 9.569, 23.555], [6.993, 2.571, 21.975], [6.957, 0.821, 23.928], [4.663, 7.889, 18.453], [3.79, 8.459, 13.583], [8.639, 6.327, 18.253], [2.577, 8.615, 15.358], [6.627, 9.466, 16.156], [6.035, 9.687, 18.283], [2.6, 1.759, 12.086], [1.253, 3.551, 15.365], [0.751, 9.431, 18.046], [4.341, 1.234, 14.742], [3.958, 6.538, 13.951], [7.902, 10.06, 13.992], [9.311, 3.433, 14.943], [7.399, 5.923, 16.267], [3.286, 4.716, 14.815], [1.466, 9.899, 16.105], [6.22, 1.55, 14.048], [9.462, 4.763, 16.52], [0.104, 1.388, 16.54], [4.472, 4.242, 16.458], [2.564, 1.302, 16.193], [10.318, 9.526, 15.082], [3.661, 2.864, 13.709]]}, "structure_after_r2SCAN": {"cell_angstrom": [10.5, 10.5, 29.0], "elements": "O O O Si O Si Si Si O O O O O O Si O Si Si O O O O O O Si O Si O O Si Si Si O Si O O O Si Si O O O O O O O O Si O O O Si O Si O O O O O O Si O Si O Si O Si O Si O Si O O O O O O O Hf O O O O O O Hf Hf Hf O Hf O Hf O O Hf O O O O O O O O O O Hf O O Hf O O O O Hf O Hf Hf O O O O Hf O Hf O O Hf O O O Hf Hf O O Hf Hf Hf Hf O Hf Hf O O Hf Zr O O Zr O Gd O O Zr O O Gd Gd Gd Zr O O O O O O O", "tags": "1010001111111110011110001100010101011111001110111010111000000010011100001121121121221222111112221212112112221122111122222121122111112122222122211111111111111111111111", "positions_angstrom": [[5.117, 9.323, 12.206], [4.009, 0.845, 5.613], [8.608, 1.954, 12.802], [4.506, 9.771, 5.728], [3.148, 3.468, 6.081], [2.521, 4.906, 6.677], [6.159, 3.964, 10.33], [8.764, 2.994, 9.031], [3.773, 6.496, 18.078], [0.787, 6.686, 11.361], [7.909, 5.546, 13.948], [9.44, 4.249, 12.487], [3.458, 6.619, 10.225], [9.654, 8.409, 10.204], [6.915, 2.347, 16.598], [4.399, 2.02, 7.973], [7.486, 9.611, 5.92], [3.966, 2.045, 9.576], [9.636, 8.254, 12.865], [0.582, 2.297, 12.619], [4.194, 0.637, 10.5], [7.993, 0.663, 5.778], [10.472, 0.589, 6.163], [8.596, 8.468, 5.505], [1.523, 2.702, 16.322], [8.573, 6.398, 11.42], [9.773, 7.464, 6.061], [3.448, 8.718, 5.017], [9.188, 4.302, 8.191], [7.342, 0.97, 12.996], [3.411, 1.947, 6.676], [9.82, 7.424, 11.482], [0.634, 7.739, 5.172], [9.739, 2.742, 11.923], [2.069, 1.305, 7.334], [6.415, 5.85, 17.964], [2.536, 8.48, 11.956], [5.515, 10.288, 11.025], [2.156, 7.464, 10.778], [7.251, 3.159, 9.484], [2.666, 6.396, 5.969], [0.243, 10.16, 8.558], [6.772, 0.697, 11.525], [4.93, 2.965, 10.527], [5.149, 9.823, 14.884], [9.349, 5.873, 5.988], [6.068, 9.72, 9.654], [9.159, 9.076, 14.16], [1.616, 8.127, 9.394], [8.902, 1.745, 8.057], [2.472, 2.376, 9.983], [9.834, 4.478, 6.702], [5.584, 5.162, 9.464], [8.086, 5.223, 12.412], [9.672, 2.708, 10.336], [1.863, 9.152, 6.857], [10.144, 7.732, 7.638], [6.03, 9.548, 5.147], [9.42, 3.087, 5.897], [0.948, 4.583, 6.851], [9.185, 1.55, 6.456], [3.348, 5.159, 8.034], [4.448, 6.177, 8.994], [7.209, 9.273, 7.482], [2.166, 7.961, 5.743], [5.488, 1.489, 16.431], [0.135, 8.587, 8.929], [6.829, 4.458, 11.725], [1.078, 0.036, 7.218], [4.611, 9.432, 7.326], [5.838, 8.989, 8.28], [5.655, 7.423, 8.669], [9.211, 2.977, 18.256], [3.334, 4.737, 19.8], [1.851, 4.671, 23.639], [3.851, 2.867, 18.325], [8.67, 4.809, 19.808], [4.29, 1.162, 23.689], [9.781, 1.031, 18.065], [6.09, 4.598, 20.074], [1.886, 2.924, 21.682], [6.46, 2.876, 18.105], [1.85, 1.17, 23.635], [7.103, 8.165, 23.64], [0.7, 1.193, 19.675], [5.728, 4.665, 22.166], [0.48, 4.667, 22.163], [8.396, 6.414, 23.263], [1.361, 3.454, 17.776], [7.676, 3.037, 19.698], [6.013, 7.969, 16.611], [2.286, 6.456, 19.586], [8.792, 9.711, 18.005], [4.293, 4.664, 23.69], [5.727, 1.163, 22.167], [9.541, 1.166, 23.691], [8.334, 8.291, 15.337], [1.888, 9.915, 21.681], [8.479, 1.104, 19.693], [9.544, 4.666, 23.689], [8.554, 8.164, 19.966], [0.742, 8.327, 20.062], [9.859, 2.918, 21.873], [7.975, 1.103, 16.587], [3.592, 9.966, 17.94], [8.394, 9.913, 23.265], [9.864, 9.919, 21.876], [4.611, 2.913, 21.876], [7.429, 9.877, 19.616], [0.82, 4.613, 20.014], [7.138, 6.416, 21.68], [9.862, 6.416, 21.87], [3.246, 8.265, 19.764], [4.783, 4.694, 18.217], [5.984, 8.098, 19.864], [10.102, 4.85, 18.252], [8.393, 2.915, 23.266], [4.613, 9.912, 21.873], [7.139, 9.91, 21.682], [7.102, 4.668, 23.636], [1.852, 8.164, 23.633], [4.752, 1.127, 18.5], [1.889, 6.412, 21.677], [10.009, 8.159, 18.512], [0.866, 6.552, 18.177], [4.613, 6.413, 21.873], [0.477, 1.169, 22.166], [5.974, 1.086, 20.081], [3.226, 1.105, 19.896], [7.431, 3.575, 15.74], [2.116, 9.966, 19.503], [2.258, 3.002, 19.609], [9.544, 8.164, 23.686], [2.836, 0.184, 13.885], [0.48, 8.165, 22.161], [5.731, 8.163, 22.166], [3.144, 6.413, 23.262], [3.143, 2.915, 23.264], [4.293, 8.163, 23.69], [7.414, 6.384, 19.604], [3.144, 9.912, 23.264], [7.136, 2.914, 21.683], [7.1, 1.164, 23.636], [4.74, 8.255, 18.232], [3.79, 8.539, 13.595], [8.813, 6.618, 18.024], [2.575, 8.494, 15.356], [6.785, 9.698, 16.001], [6.134, 10.02, 18.044], [2.489, 1.585, 12.045], [1.447, 3.799, 15.149], [0.848, 9.818, 17.753], [4.392, 1.322, 14.692], [4.128, 6.658, 13.716], [7.941, 10.159, 13.809], [9.502, 3.535, 14.824], [7.564, 6.134, 16.059], [3.457, 4.779, 14.522], [1.67, 10.107, 15.692], [6.252, 1.642, 13.928], [9.636, 5.013, 16.3], [0.164, 1.764, 16.24], [4.586, 4.467, 16.245], [2.7, 1.566, 16.15], [10.435, 9.807, 14.796], [3.692, 2.782, 13.483]]}, "run_times": ["melt and quench of 2 cells with the learned potential PET-MAD, 64 runs (166 atoms): 2,068 to 4,930 s each on 4 vCPUs (AMD EPYC, Intel Xeon).", "r²SCAN relaxation in VASP, 128 runs (166 atoms): 1,004 to 11,550 s each on 16 vCPUs (AMD EPYC, Intel Xeon).", "HSE06 single point in VASP, 4 runs (166 atoms): 1,607 to 2,056 s each on 16 vCPUs (AMD EPYC, Intel Xeon)."]}